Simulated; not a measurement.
{"formula": "BaAl2Si2", "space_group": "Cmcm", "property": "band gap", "method": {"name": "HSE06, without phonons or spin–orbit coupling", "program": "dft", "known_error": "In our tests HSE06 closed several narrow gaps, of up to 0.3 eV, and an optical one of 0.75 eV. A zero can also be false where the real crystal has a lower symmetry."}, "notes": ["The remaining notes are on the crystal's structure and ground state.", "A real form can lie above another if it is made at high pressure or temperature. DFT can also misrank two forms, as r²SCAN puts rutile above anatase, and hcp Co above bcc."], "values": {"band_gap_eV": 0.0}, "structure": {"cell": {"a": 4.323, "b": 10.796, "c": 10.269}, "sites": [["Ba", "4c", 0, 0.0854, 0.25], ["Al", "8f", 0, 0.3783, 0.0338], ["Si", "8f", 0, 0.2005, 0.6331]], "relaxed_in": "r²SCAN", "starting_structure": "a calculated one from the Materials Project"}, "ground_state": {"method": "r²SCAN", "program": "dft", "energy_above_hull_meV_per_atom": 64, "band_gap_eV": 0.0, "magnetic_order": "none"}, "notes_on_the_results": {"notes": ["The remaining notes are on the crystal's structure and ground state.", "The crystal lies 64 meV per atom above another structure of this formula, a measured one (COD 4308097) in space group Pnma."]}, "run_times": {"this_property": ["HSE06 single point with band energies (10 atoms, 96 k-points, bands at 6 k-points): 2.2 min on 16 vCPUs (AMD EPYC)."]}}